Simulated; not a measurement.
{"formula": "Ag2Mn2GeS6", "space_group": "C2/m", "property": "lattice thermal conductivity", "of": {"temperature_K": 600}, "method": {"name": "the phonons' Boltzmann equation with three-phonon, four-phonon and isotope scattering but none by spins, and wave-like tunnelling between branches, on forces from r²SCAN", "program": "The DFT code, phono3py 4.13 and FourPhonon 1.3, with our own scripts for the force constants", "known_error": "In our tests near 300 K, some in PBEsol, crystals that were too anharmonic for this method or had imaginary modes came out at 0.3 to 4 times the measured value."}, "notes": ["The crystal is taken as perfectly ordered, and any mixing of its elements on one kind of site, as in a solid solution, would usually lower the conductivity, and greatly if their masses differ widely.", "An element's sites are numbered in the order in which the structure lists them.", "Wavevectors q are in the reciprocal axes of the conventional cell.", "The remaining notes are on the crystal's structure and ground state.", "r²SCAN can choose the wrong magnetic order, or give one to a crystal that really has none."], "caution": "Some of these results are doubtful; see the notes after them.", "values": {"conductivity_W_per_m_K": null}, "structure": {"cell": {"a": 6.373, "b": 10.261, "c": 6.699, "beta": 101.33}, "sites": [["Ag", "4g", 0, 0.1573, 0], ["Mn", "4h", 0, 0.3362, 0.5], ["Ge", "2c", 0, 0, 0.5], ["S", "4i", 0.7068, 0, 0.6958], ["S", "8j", -0.184, 0.1676, 0.2897]], "relaxed_in": "r²SCAN", "starting_structure": "a calculated one from the Alexandria database"}, "ground_state": {"method": "r²SCAN", "program": "dft", "energy_above_hull_meV_per_atom": 61, "magnetic_order": "antiferromagnetic"}, "notes_on_the_results": {"notes": ["The conductivity isn't settled, since at 600 K the calculated widths of its phonons are on average 17.7% of their frequencies, counting none as over 100%, and we trust this perturbation theory only up to 8%. Without four-phonon scattering, whose calculated rates are unsure once they are so high, the mean width would be 6.0%. The fitted force constants give no imaginary phonon.", "The solution itself came to 0.74 W/(m K), as a mean over directions. That and the figures below may be far off, and count as no values. In our tests, crystals that were too anharmonic mostly came out at 0.4 to 0.9 times their measured conductivities, but CuI at 4 times. The force constants were fitted to the forces in 64 randomly displaced supercells, without the long-range forces of Born charges, which couldn't be calculated.", "By direction, the solution came to 0.61 W/(m K) along a, 1.09 along b and 0.55 along c, and its principal values are 0.42, 0.69 and 1.09. The lowest lies 32° from the normal to a and b.", "The forces are those of the antiferromagnetic state that was calculated, at 0 K. Its spins then have less symmetry than the crystal, so the fit averages the force constants over their domains, and misses the harmonic forces by 2.1%. Heat that the spins carry is left out, and so is their scattering of phonons. That scattering would lower the lattice's part, above all where the spins are disordered. In our test at 300 K, MnF₂, MnO and MnTe, and NiO and Fe₂O₃ with a U, came out at 0.7 to 1.4 times their measured conductivities, but Cr₂O₃ at 3.4 times.", "The heat capacity is 2.08 MJ/(m³ K). In displacements as large as classical thermal motion's, the cubic forces are 28% of the harmonic ones. The strongest bonds set that figure, which says little of a loosely held atom. Over all the modes, most of which carry little heat, the phonons' widths are on average 17.7% of their frequencies, and would be 6.0% without four-phonon scattering. Four-phonon collisions make 40% of the scattering of those that carry the heat.", "Half of the heat is carried by phonons below 96 cm⁻¹, and nine tenths below 246, in a spectrum that reaches 352. Half is carried by free paths of over 1.3 nm, in modes that hold 4.7% of the heat capacity. Half is carried by phonons that are faster than 2.1 km/s, and half by those that live longer than 0.58 ps. These medians follow whichever modes still carry the heat, so more scattering can raise them. Those figures are of the mean over directions. In the worst one, half of the heat is carried by modes that hold 3.1% of the heat capacity, and the carriers' velocities have a median component that way of 1.0 km/s, and their lifetimes a median of 0.55 ps. In the best, those are 2.7%, 1.9 km/s and 0.59 ps.", "By frequency, in steps of 50 cm⁻¹ from zero, the shares of the heat are 16, 36, 21, 12, 5 and 6%, with 4% above 300. By branch, counted from the lowest at each wavevector, the first 6 carry 4, 6, 2, 2, 9 and 12%, and the other 27 together 66%.", "These are the 8 modes with the largest shares of the heat on this mesh of 810 wavevectors, each with its number of equivalent wavevectors, its frequency, speed and lifetime, and their joint share: branch 4 at q = (1/9, 0, −1/9), ×2, 35 cm⁻¹, 4.8 km/s, 2.2 ps, 1.0%; branch 7 at q = (0, 1/5, 2/9), ×4, 54 cm⁻¹, 3.9 km/s, 1.7 ps, 0.8%; branch 6 at q = (1/9, 1/5, 1/3), ×4, 56 cm⁻¹, 4.6 km/s, 1.3 ps, 0.7%; branch 2 at q = (1/9, 1/5, 1/9), ×4, 25 cm⁻¹, 3.0 km/s, 2.3 ps, 0.7%; branch 3 at q = (1/9, 0, 0), ×2, 23 cm⁻¹, 3.5 km/s, 2.6 ps, 0.7%; branch 2 at q = (1/9, 0, 1/9), ×2, 23 cm⁻¹, 3.5 km/s, 3.3 ps, 0.7%; branch 2 at q = (0, 1/5, 0), ×2, 18 cm⁻¹, 2.5 km/s, 4.3 ps, 0.7%; branch 1 at q = (1/9, 1/5, 0), ×4, 14 cm⁻¹, 2.2 km/s, 3.3 ps, 0.6%. The modes nearest Γ also stand for the longer waves that the mesh misses, so their shares, and those of the lowest frequencies, depend on the mesh. The four-phonon rates are sampled at random, so the lifetime and share of a mode that is scattered mostly that way can be far off.", "It would be 69% higher without four-phonon scattering, the same with one isotope of each element, and the same by relaxation times. Tunnelling between modes gives 46% of it, or 0.34 W/(m K), which is left out of the shares of the heat above. In grains of 100 nm, whose walls scatter every phonon, it is 0.73 W/(m K), or 99% as much. That includes 0.34 W/(m K) of tunnelling, which was calculated again with the walls' scattering added to the modes' widths. Of the heat in those grains, tunnelling aside, half is carried below 97 cm⁻¹ and nine tenths below 248, and the lowest three branches carry 11%. With tunnelling, the conductivity within such a grain is 0.61 W/(m K) along a, 1.08 along b and 0.54 along c. Tunnelling isn't calculated again for the mean values without four-phonon scattering and with one isotope of each element, but is held at 0.34 W/(m K).", "By the fitted force constants, the lowest optical mode at Γ is 34 cm⁻¹, moving the atoms mostly along b, with 63% of its kinetic energy on Ag, 19% on S (12% on S2) and 12% on Mn; and the lowest mode of the waves that double the cell, at q = (0, 0, 1/2), is 23 cm⁻¹, moving the atoms mostly along a, with 45% of its kinetic energy on S (30% on S2 and 15% on S1), 28% on Mn and 26% on Ge. Under 40 cm⁻¹ the fit can be off by tens of cm⁻¹, and can hide a weak instability. A mode can be low because its atoms are heavy, so these shares needn't show which atom is held most loosely.", "At 600 K its phonons are strongly damped. Heat then also shifts their frequencies, which is left out, and can change the value by a third or more.", "A separate calculation of its harmonic spectrum, by frozen waves, found no imaginary mode at its own wavevectors.", "The remaining notes are on the crystal's structure and ground state.", "The crystal's relaxation moved far from the starting structure.", "Without a U, the gap in r²SCAN of a compound with moments on an open d shell can be several times too narrow."]}, "run_times": {"this_property": ["Drawing of randomly displaced supercells: 2 s on 4 vCPUs (AMD EPYC).", "r²SCAN single point, 68 runs (spin-polarised): from 49 s (66 atoms, 12 k-points) to 4.3 min (110 atoms, 24 k-points) on 16 vCPUs (AMD EPYC), summing to 2.3 h.", "PBEsol+U single point, 4 runs (22 atoms, spin-polarised): from 14 s (12 k-points, light settings) to 26 s (24 k-points) on 4 vCPUs (AMD EPYC), summing to 80 s.", "PBEsol+U single point (22 atoms, 240 k-points, spin-polarised): 46 s on 16 vCPUs (AMD EPYC).", "PBEsol+U search for the lowest filling of the orbitals, 2 runs (22 atoms, 8 k-points, spin-polarised, light settings): 20 to 25 s each on 4 vCPUs (AMD EPYC).", "PBEsol+U relaxation, 2 runs (22 atoms, spin-polarised): 36 s (60 k-points, 8 steps) and 44 s (100 k-points, 4 steps) on 16 vCPUs (AMD EPYC).", "PBEsol+U single point with band energies (22 atoms, 240 k-points, bands at 298 k-points, spin-polarised): 1.9 min on 16 vCPUs (AMD EPYC).", "phono3py and FourPhonon, phonon Boltzmann transport with three-phonon scattering and randomly sampled four-phonon processes, after a fit of force constants to given forces (11 atoms, 810 three-phonon q-points): 8.2 min on 16 vCPUs (AMD EPYC).", "Together these used 41 vCPU-hours."]}}